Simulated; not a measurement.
{"formula": "BaCuTe2O7", "space_group": "Ama2", "property": "dielectric response", "method": {"name": "r²SCAN finite displacements for the vibrations and the Born charges, by forces and Berry phases, and HSE06 perturbation theory for the electronic permittivity, at 0 K, in its magnetic order and averaged over that order's domains", "program": "dft", "known_error": "In our tests of this method on magnetic insulators in which HSE06 gave a value, most of them with a U, the electronic permittivity was typically 5% from the measured one (12 crystals, whose mean errors reached 10%), and the static one typically 7% (15, many measured at room temperature, whose mean errors reached 21%)."}, "notes": ["Perturbation theory here doesn't take r²SCAN with spin, so the electronic permittivity is HSE06's, on the same structure.", "The indices and the reflectance, at normal incidence, hold well below the gap and above the vibrations, and the polarisability is by Clausius and Mossotti's relation. A single permittivity is a mean over directions, and the single index and the reflectance follow from the mean electronic permittivity. The principal indices are listed lowest first, and the birefringence is their spread.", "Tensors have x along a and y in the plane of a and b, and a Born tensor is that of the atom at its site's listed position, with a row for each direction of the field. An element's sites are numbered in the structure's order.", "The listed frequencies are harmonic, at Γ and transverse, with each degenerate set given once. Stability away from Γ wasn't calculated.", "The static permittivity is for a cell that keeps its shape, so it leaves out any part from a piezoelectric strain.", "The values leave out spin–orbit coupling.", "The remaining notes are on the crystal's structure and ground state.", "r²SCAN can choose the wrong magnetic order, or give one to a crystal that really has none."], "caution": "The crystal's structure or ground state is in some doubt; see the notes after the results.", "structure": {"cell": {"a": 5.492, "b": 15.6, "c": 7.226}, "sites": [["Ba", "4b", 0.25, 0.2094, 0], ["Cu", "4b", 0.25, 0.1317, 0.4908], ["Te", "4b", 0.25, 0.4224, 0.7407], ["Te", "4b", 0.25, 0.4289, 0.2448], ["O", "4a", 0, 0, 0.1331], ["O", "4b", 0.25, 0.3665, 0.4991], ["O", "4b", 0.25, 0.4811, 0.9738], ["O", "8c", 0.0023, 0.3435, 0.8109], ["O", "8c", 0.0073, 0.1449, 0.6879]], "relaxed_in": "r²SCAN", "starting_structure": "a measured one from the Crystallography Open Database"}, "values": {"static_permittivity": 13.6, "electronic_permittivity": 4.0, "ionic_permittivity": 9.59, "refractive_index": 2.0, "principal_refractive_indices": [1.848, 2.05, 2.092], "birefringence": 0.244, "reflectance_below_the_gap": 0.111, "electronic_polarisability_Å3_per_formula_unit": 18.5, "static_permittivity_tensor": [[13.1, 0, 0], [0, 9.3, 0], [0, 0, 18.4]], "electronic_permittivity_tensor": [[4.2, 0, 0], [0, 3.41, 0], [0, 0, 4.38]], "born_charges_e": [{"site": "Ba", "mean": 2.89, "tensor": [[2.6, 0, 0], [0, 3.19, -0.16], [0, -0.12, 2.87]]}, {"site": "Cu", "mean": 1.93, "tensor": [[2.78, 0, 0], [0, 1.1, -0.07], [0, -0.15, 1.92]]}, {"site": "Te1", "mean": 5.44, "tensor": [[6.06, 0, 0], [0, 4.29, -0.69], [0, 0.92, 5.99]]}, {"site": "Te2", "mean": 3.91, "tensor": [[3.38, 0, 0], [0, 2.44, -0.47], [0, -1.29, 5.91]]}, {"site": "O1", "mean": -2.14, "tensor": [[-2.57, 1.06, 0], [0.95, -1.85, 0], [0, 0, -1.99]]}, {"site": "O2", "mean": -2.47, "tensor": [[-1.53, 0, 0], [0, -1.55, 0.12], [0, 0.42, -4.33]]}, {"site": "O3", "mean": -2.04, "tensor": [[-1.27, 0, 0], [0, -1.44, 0.27], [0, -0.15, -3.42]]}, {"site": "O4", "mean": -1.93, "tensor": [[-2.3, -0.4, 0.28], [-0.25, -1.66, 0.06], [0.33, 0.06, -1.83]]}, {"site": "O5", "mean": -1.83, "tensor": [[-2.42, -0.92, 0.55], [-0.22, -1.42, 0], [0.38, 0.1, -1.65]]}], "infrared_active_frequencies_cm-1": [58, 65, 87, 101, 102, 105, 116, 117, 118, 125, 129, 132, 153, 179, 191, 198, 213, 221, 250, 257, 288, 295, 309, 321, 321, 340, 360, 368, 379, 389, 401, 428, 442, 449, 453, 469, 504, 534, 556, 583, 591, 603, 623, 629, 673, 677, 723, 725, 772, 777], "permittivity_that_each_adds": [0.04, 0.9, 0.3, 0.03, 0.03, 0.2, 0.0, 1.21, 0.0, 0.0, 0.02, 1.01, 0.06, 1.21, 0.0, 0.21, 0.22, 0.1, 0.0, 0.16, 0.63, 0.01, 0.37, 0.62, 0.0, 0.09, 0.05, 0.01, 0.03, 0.25, 0.71, 0.01, 0.08, 0.01, 0.01, 0.08, 0.11, 0.01, 0.02, 0.01, 0.27, 0.0, 0.0, 0.19, 0.05, 0.23, 0.0, 0.0, 0.03, 0.0], "other_optical_frequencies_cm-1": [87, 103, 120, 166, 246, 264, 320, 356, 392, 403, 470, 621, 678], "highest_polar_longitudinal_frequency_cm-1": 787}, "ground_state": {"method": "r²SCAN", "program": "dft", "energy_above_hull_meV_per_atom": 0, "magnetic_order": "antiferromagnetic"}, "notes_on_the_results": {"notes": ["Of the 9.59 that the ions add to the mean permittivity, 1.21 comes from the vibration at 117 cm⁻¹ (kinetic energy 75% Ba, 11% Te and 10% O), 1.21 from that at 179 cm⁻¹ (53% Te, 25% Cu and 21% O) and 1.01 from that at 132 cm⁻¹ (41% Te, 39% Cu and 11% O). The lowest vibration that adds 0.1 or more is at 65 cm⁻¹ (71% O and 20% Ba), and adds 0.90. The polar vibrations' mean frequency, weighted by what each adds and taken over inverse squares, is 137 cm⁻¹.", "The lowest optical vibration's kinetic energy is 63% Te, 15% Ba and 13% O, and the highest one's 93% O.", "For comparison, the crystal was relaxed again and calculated wholly in PBEsol, with a U of 7 eV on Cu. Its volume there is 0.8% smaller. That gives a mean electronic permittivity of 4.85 and a static one of 15.2, with the lowest vibration at 57 cm⁻¹. That relaxation, and any run in PBEsol with phonons or Berry phases, count in this record's times, but not in its values.", "The remaining notes are on the crystal's structure and ground state.", "Without a U, the gap in r²SCAN of a compound with moments on an open d shell can be several times too narrow."]}, "run_times": {"this_property": ["r²SCAN finite-difference Γ-point phonons with their ground state (44 atoms, 24 k-points, spin-polarised): 3.6 h on 16 vCPUs (AMD EPYC).", "r²SCAN single point with Berry-phase polarisation, 67 runs (44 atoms, 48 k-points, spin-polarised): 6.0 to 11 min each on 16 vCPUs (AMD EPYC), summing to 9.7 h.", "HSE06 single point (44 atoms, 12 k-points, spin-polarised): 2.4 min on 16 vCPUs (AMD EPYC).", "HSE06 DFPT permittivity and Born charges with their ground state (44 atoms, 12 k-points, spin-polarised): 80 min on 32 vCPUs (AMD EPYC).", "PBEsol+U single point, 3 runs (44 atoms, spin-polarised): from 18 s (24 k-points) to 36 s (72 k-points) on 16 vCPUs (AMD EPYC), summing to 85 s.", "PBEsol+U search for the lowest filling of the orbitals (44 atoms, 6 k-points, spin-polarised, light settings): 83 s on 4 vCPUs (AMD EPYC).", "PBEsol+U relaxation (44 atoms, 24 k-points, spin-polarised, 7 steps): 59 s on 16 vCPUs (AMD EPYC).", "PBEsol+U single point with band energies, 2 runs (44 atoms, 72 k-points, spin-polarised): 79 s (bands at 44 k-points) and 81 s (bands at 34 k-points) on 16 vCPUs (AMD EPYC).", "PBEsol+U DFPT Γ-point phonons, permittivity and Born charges with their ground state (44 atoms, 24 k-points, 128-point k-mesh for the field's response in a reduced basis, spin-polarised): 4.9 h on 32 vCPUs (Intel Xeon).", "Together these used 415 vCPU-hours."]}}